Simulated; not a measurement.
{"formula": "NaTlRuBr6", "space_group": "C2", "property": "effective masses", "method": {"name": "r²SCAN+rVV10 without spin–orbit coupling or phonons, as the bare bands' conductivity masses, averaged over each edge's carriers at 300 K", "program": "The DFT code and BoltzTraP2 26.3.1"}, "notes": ["A carrier's mass is the harmonic mean over directions.", "The distance to the next band is the least at one k-point, among the states within 0.1 eV of the edge.", "Spin–orbit coupling on its heavy atoms can change the masses markedly.", "The moments are held in their order, which a real crystal may have lost at 300 K. Another order, even of nearly the same energy, can halve or double a heavy mass.", "The remaining notes are on the crystal's structure and ground state.", "Without a U, the gap in r²SCAN+rVV10 of a compound with moments on an open d shell can be several times too narrow.", "The magnetic orders were compared without spin–orbit coupling, which is strong on Ru, and can change which is lowest.", "r²SCAN+rVV10 can choose the wrong magnetic order, or give one to a crystal that really has none."], "caution": "Some of these results are doubtful; see the notes after them.", "structure": {"cell": {"a": 7.409, "b": 11.651, "c": 6.584, "beta": 92.05}, "sites": [["Na", "2a", 0, 0, 0], ["Tl", "2b", 0, 0.3077, 0.5], ["Ru", "2a", 0, 0.6463, 0], ["Br", "4c", 0.1443, 0.7997, 0.2124], ["Br", "4c", 0.1626, 0.4998, 0.2128], ["Br", "4c", 0.2455, 0.1387, 0.2406]], "relaxed_in": "r²SCAN+rVV10", "starting_structure": "a calculated one from the Alexandria database"}, "values": {"electron_mass_mₑ": 11, "electron_masses_by_direction_mₑ": {"at 14° from the normal to the bc plane": 9.0, "at 14° from c": 11, "along b": 12}, "electron_density_of_states_mass_mₑ": 9.5, "effective_density_of_conduction_states_at_300_K_per_cm3": 7.3e+20, "distance_to_the_next_conduction_band_of_its_spin_eV": 0.0, "hole_mass_mₑ": 4.4, "hole_masses_by_direction_mₑ": {"at 15° from the normal to the bc plane": 2.3, "at 15° from c": 7.8, "along b": 8.2}, "hole_density_of_states_mass_mₑ": 4.1, "effective_density_of_valence_states_at_300_K_per_cm3": 2e+20, "distance_to_the_next_valence_band_of_its_spin_eV": 0.23}, "ground_state": {"method": "r²SCAN+rVV10", "program": "dft", "energy_above_hull_meV_per_atom": 71, "magnetic_order": "antiferromagnetic"}, "notes_on_the_results": {"notes": ["The gap of these bands, 0.37 eV, is well under HSE06's, 1.20, so their edges may be other states than the real ones, or have other shapes.", "The magnetic cell is twice as large as the crystal's primitive cell. That folds the bands, so the next band can be the same one, brought from another wavevector.", "The remaining notes are on the crystal's structure and ground state.", "The crystal's relaxation began in space group P312 with 9 atoms in the primitive cell, and didn't keep that symmetry."], "on_the_method": {"known_error": "We have no test on magnets or on bands as narrow as its electrons' and holes', whose masses depend strongly on the functional, and whose real carriers often hop as small polarons."}}, "run_times": {"this_property": ["r²SCAN+rVV10 single point with band energies, 6 runs (18 atoms, 192 k-points, spin-polarised): from 1.9 min (bands at 1 k-point) to 5.0 min (bands at 320 k-points) on 16 vCPUs (Intel Xeon), summing to 23 min.", "BoltzTraP2, band interpolation and Boltzmann transport (18 atoms, 8 bands, 297 irreducible k-points): 3 s on 4 vCPUs (AMD EPYC).", "Together these used 6.2 vCPU-hours."]}}